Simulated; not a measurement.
{"formula": "BaNb4O6", "space_group": "P4/mmm", "property": "dilute substitutional solute", "of": {"solute": "N", "on_the_site_of": "O"}, "method": {"name": "r²SCAN supercell, relaxed in a fixed cell and corrected for its strain", "program": "dft", "known_error": "In pure non-magnetic metals, plain r²SCAN missed 22 measured heats of solution by 0.13 eV on average and up to 0.5, 32 changes of volume by 0.6 Å³ and up to 3.8, with transition metals' the worst, and 18 bindings with a vacancy by 0.07 eV and up to 0.2, and all three heats at saturation were 0.3 to 0.7 eV too high; no compound was checked."}, "notes": ["One atom of N took the place of one of O in a supercell of 66 atoms that repeats every 9.4 Å, and the atoms were relaxed in the fixed cell. Each of three unlike sites was calculated.", "An element's sites are numbered in the order in which the structure lists them."], "structure": {"cell": {"a": 4.193, "c": 8.215}, "sites": [["Ba", "1a", 0, 0, 0], ["Nb", "2e", 0, 0.5, 0.5], ["Nb", "2h", 0.5, 0.5, 0.2536], ["O", "1b", 0, 0, 0.5], ["O", "1c", 0.5, 0.5, 0], ["O", "4i", 0, 0.5, 0.243]], "relaxed_in": "r²SCAN", "starting_structure": "a calculated one from the Materials Project"}, "values": {"replaces": "O", "site": ["O", "1b", 0, 0, 0.5], "heat_of_solution_from_its_element_eV": -2.32, "chemical_potential_of_the_replaced_atom_for_that_heat_from_its_element_eV": -4.53, "heat_of_solution_at_saturation_eV": 0.63, "change_of_volume_Å3_per_solute_atom": -0.3}, "ground_state": {"method": "r²SCAN", "program": "dft", "energy_above_hull_meV_per_atom": 0, "magnetic_order": "none"}, "notes_on_the_results": {"notes": ["Its heat of solution on O1 is −2.32 eV, counted from N₂ molecules, so dissolving it gives off heat. That is for the growth of the host that favours the solute most, with a chemical potential, counted from the element at 0 K, of −4.53 eV for O, in equilibrium with elemental Nb and solid Ba₂Nb₅O₉ from the Materials Project. The heat would be −1.91 eV on O3 and −1.41 eV on O2. At saturation the heat on O1 is 0.63 eV, with chemical potentials, counted from the elements at 0 K, of −2.75 eV for N and −4.32 eV for O, in equilibrium with solid Nb₂N from the Materials Project and solid Ba₄Nb₁₄O₂₃ from the Materials Project. The higher the heat at saturation, the less dissolves there. The other elements' sites weren't calculated, and may be cheaper.", "With the N on O1, relaxing moves the nearest atoms: 4 Nb by 0.04 Å inwards. The N stays on the site, and as nearest neighbours has 4 Nb at 2.06 Å. By the cell's stress and the host's bulk modulus, each atom of N would shrink the crystal by 0.3 Å³, or 2% of a mean atom's volume. This state has no moments, and no run started with one on the solute.", "On O3 the N would change the volume by +0.6 Å³, and has 3 Nb at 2.01 to 2.13 Å. On O2 it would change the volume by +0.9 Å³, and has 2 Nb at 1.97 Å.", "No site between the atoms was calculated. Each cell was relaxed again after the N had been pushed 0.3 Å off its place, so that no symmetry could hold it. That gained no more than 0.02 eV. A lower form may still have been missed. Zero-point motion and the entropy of vibrations are left out."]}, "run_times": {"this_property": ["Choice of a supercell: 3 s on 16 vCPUs (AMD EPYC).", "r²SCAN single point, 9 runs: from 27 s (11 atoms, 960 k-points) to 2.7 min (66 atoms, 160 k-points) on 16 vCPUs (AMD EPYC), summing to 10 min.", "r²SCAN relaxation in a fixed cell, 9 runs (66 atoms, 3×3×3 k-mesh): from 29 s (4 steps) to 81 s (7 steps) on 16 vCPUs (AMD EPYC), summing to 7.5 min.", "Together these used 4.7 vCPU-hours.", "Its runs, timed or not, include those on the perfect crystal, but not any shared ones behind its elements' energies and its competing phases."]}}